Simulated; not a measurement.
{"formula": "Fe2Rh3Zn", "space_group": "P4/mmm", "property": "magnetocrystalline anisotropy and orbital moments", "method": {"name": "r²SCAN with spin–orbit coupling, in the projected form, by second variation, summed by tetrahedra", "program": "dft", "known_error": "On 20 ferromagnetic metals in our tests, given their measured structures and orders, it had the measured easy direction for 16 and the anisotropy constant within a factor of two for 10, but another order can reverse its sign. r²SCAN has no unique form for spins that can tilt. On 60 random magnets with small cells, in the DFT code but with smearing, older PAW data and coarser k-meshes, the spin–orbit part in its multicollinear form, which we trust less, differed from the projected form's by a median of 21%, and had the other sign for 6. In the projected form, second variation came within 10% of self-consistent runs for 56 of the 58 of those that had both."}, "notes": ["The anisotropy field is 2K/M, the magnetic hardness is √(K/μ₀M²), and the bound on the energy product is for a coercivity as large as that field.", "The anisotropy is for 0 K, and includes the dipolar energy. We haven't tested the orbital moments against measurements.", "An element's sites are numbered as they come in the structure.", "The remaining notes are on the crystal's structure and ground state.", "r²SCAN can give a metal moments that are too large, or that the real one lacks, and can choose the wrong order."], "caution": "The crystal's structure or ground state is in some doubt; see the notes after the results.", "values": {"anisotropy_constant_MJ_per_m3": 0.19, "anisotropy_energy_meV_per_magnetic_atom": 0.046, "easy_axis": "c", "direction_is_clear_of_the_k_point_error": true, "anisotropy_field_T": 0.35, "magnetic_hardness_parameter": 0.36, "bound_on_the_energy_product_kJ_per_m3": 273, "spin_magnetisation_T": 1.33, "orbital_moments_μB": {"spins along c": {"Fe": 0.062, "Rh1": 0.068, "Rh2": 0.051}, "spins along a": {"Fe": 0.058, "Rh1": 0.066, "Rh2": 0.046}}}, "structure": {"cell": {"a": 3.001, "c": 8.918}, "sites": [["Fe", "2g", 0, 0, 0.1707], ["Rh", "1c", 0.5, 0.5, 0], ["Rh", "2h", 0.5, 0.5, 0.3288], ["Zn", "1b", 0, 0, 0.5]], "relaxed_in": "r²SCAN", "starting_structure": "a calculated one from the Alexandria database"}, "ground_state": {"method": "r²SCAN", "program": "dft", "energy_above_hull_meV_per_atom": 0, "magnetic_order": "ferromagnetic"}, "notes_on_the_results": {"notes": ["Spin–orbit coupling is added to the collinear state by second variation. In r²SCAN the spin moments within atomic spheres are Fe 3.46, Rh1 1.09, Rh2 0.74, Zn −0.03 μB. The magnetic atoms are taken to be those of Fe.", "The easy axis is c. Spins at right angles to it, along a, cost 0.046 meV per magnetic atom more, so K = 0.185 MJ/m³, to within about 0.032 from the k-points and how they are summed.", "In meV per magnetic atom, the energy along a less that along c is made of +0.102 from spin–orbit coupling in second variation with smearing, +0.004 from removing the smearing and −0.059 from the dipolar fields between the atoms (without a sample's shape). Half the change in each element's spin–orbit energy is Fe +0.136, Rh −0.033, Zn +0.003. That splits what two elements cause together equally between them, and would add up to the first part if second order were exact.", "Orbital moments are means over a site's atoms, projected on orthogonalised (Löwdin) atomic orbitals, in second variation, and positive where parallel to the atom's spin.", "The dipolar part is summed over the spin density of the run without spin–orbit coupling. It leaves out each atom's field on itself, taking an atom to be all the points that lie nearest to it.", "In its projected form, r²SCAN sees the spin density only along the direction that is being tested, so a tilt of the spins away from that direction has no exchange field.", "The finest k-mesh has 11,664 points. The directions' energies are summed on it by tetrahedra, which have no smearing but converge more slowly with the k-mesh. The density, the spin and orbital moments and the elements' shares have a Gaussian smearing of 0.1 eV. The PAW data and the cutoff, of 561 eV, are the defaults of the DFT code.", "The remaining notes are on the crystal's structure and ground state.", "The ground state leaves out spin–orbit coupling, which is strong on Rh, and can change or remove the moments, and with them the order and any gap."]}, "run_times": {"this_property": ["r²SCAN single point (6 atoms, 432 k-points, spin-polarised): 15 s on 4 vCPUs (Intel Xeon).", "NumPy and SciPy, dipolar sum over the spin density: 3 s on 4 vCPUs (Intel Xeon).", "r²SCAN single point with force-theorem magnetic anisotropy, continued from the converged state, 2 runs (6 atoms, 432 k-points, spin-polarised): 2.4 min (3,456-point k-mesh for the non-self-consistent bands) and 4.3 min (11,664-point k-mesh for the non-self-consistent bands) on 4 vCPUs (Intel Xeon).", "Together these used 28 vCPU-minutes."]}}